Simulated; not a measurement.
{"formula": "K2AsP2", "space_group": "Fmmm", "property": "refractive index and optical absorption", "method": {"name": "r²SCAN+rVV10 by independent particles, moved to HSE06's gap, without excitons, local fields, phonons or spin–orbit coupling", "program": "dft", "known_error": "In our tests on 54 crystals with direct gaps over 1.2 eV, it missed the refractive index measured below the gap by 3% on average, while Abbe numbers were about a quarter too high, and absorption near the edge was often only half the measured."}, "notes": ["Local fields, which are strong in a molecule or a molecular ion, would lower the index most along its bonds, and can halve the birefringence.", "The onsets share the error of HSE06's gap. In our tests on 150 semiconductors to which it gave 1 to 4 eV, HSE06 missed the measured gap by 0.3 eV on average, and was up to about 1 eV too narrow in ionic ones.", "Coordinates of k are in the reciprocal axes of the conventional cell."], "caution": "The crystal's structure or ground state is in some doubt; see the notes after the results.", "structure": {"cell": {"a": 8.694, "b": 9.416, "c": 14.147}, "sites": [["K", "8f", 0.25, 0.25, 0.25], ["K", "8h", 0, 0.2299, 0], ["As", "8i", 0, 0, 0.3406], ["P", "16n", 0.2247, 0, 0.4241]], "relaxed_in": "r²SCAN+rVV10", "starting_structure": "a calculated one from the Open Quantum Materials Database"}, "values": {"refractive_index_at_long_wavelengths": 2.64, "electronic_permittivity": 6.96, "refractive_index_at_589_nm": 3.13, "refractive_index_at_589_nm_by_polarisation": {"along a": 2.51, "along b": 1.94, "along c": 4.47}, "birefringence_at_long_wavelengths": 0.904, "birefringence_at_589_nm": 2.523, "abbe_number": null, "onset_of_direct_absorption_at_1_per_μm_eV": 1.36, "onset_above_band_gap_eV": 0.21, "onset_of_direct_absorption_at_10_per_μm_eV": 1.81, "direct_absorption_at_589_nm_per_μm": 27, "efficiency_of_an_ideal_solar_cell_0.5_μm_thick_by_direct_absorption_percent": 26.9}, "ground_state": {"method": "r²SCAN+rVV10", "program": "dft", "energy_above_hull_meV_per_atom": 15, "magnetic_order": "none"}, "notes_on_the_results": {"notes": ["Every transition is moved up by 0.36 eV, which makes the least direct gap 1.15 eV, as in HSE06. That is also its band gap.", "The transition across r²SCAN+rVV10's least direct gap, at the zone-boundary point k = (0, 1, 0), is weak: its Kane energy 2|p|²/m is 0.03 eV, as a mean over polarisations (0.00 along a, 0.08 along b and 0.00 along c). The first transition at that point whose mean Kane energy is 1 eV or more lies 2.32 eV higher.", "Some polarisation reaches 1 per μm at 1.34 eV, and at 1.83 eV all of them do, a spread of 0.49 eV. By axis, it is first reached at 1.34 eV along a, 1.63 eV along b and 1.83 eV along c.", "Up to 8 eV, the mean ε₂, smoothed by 0.1 eV, has peaks of 9.2 at 2.2 eV, 6.6 at 4.0 eV, 8.3 at 5.5 eV and 5.8 at 7.1 eV.", "Light of 589 nm lies above the direct gap, so the index there is the real part of a complex one, which we haven't tested and which can change fast with the wavelength. The mean index doesn't rise from 656 nm to 486, where it is 3.22 and 1.44, so it has no Abbe number.", "Sunlight (AM1.5G) offers 42.6 mA/cm² above the band gap of 1.15 eV, of which a film 500 nm thick on a mirror, with no reflection at its front, absorbs 34.4. With only the radiative loss of a perfect absorber with that gap, a film's efficiency would be 26.9%.", "The remaining notes are on the crystal's structure and ground state.", "At its size, the gap in r²SCAN+rVV10 is typically 20 to 40% too narrow, by our tests, and can be under half the real one."]}, "run_times": {"this_property": ["HSE06 single point with band energies (10 atoms, 75 k-points, bands at 5 k-points): 22 s on 16 vCPUs (Intel Xeon).", "r²SCAN+rVV10 single point with independent-particle optics (10 atoms, 128 k-points, 95 bands, k·p interpolation between the k-points): 87 s on 4 vCPUs (Intel Xeon).", "r²SCAN+rVV10 single point with independent-particle optics (10 atoms, 128 k-points, 1 k-point for the optics, 17 empty bands): 53 s on 4 vCPUs (Intel Xeon).", "Together these used 15 vCPU-minutes."]}}